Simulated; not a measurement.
{"formula": "InGa4Al", "space_group": "C2/m", "property": "electric field gradients and quadrupole couplings", "method": {"name": "r²SCAN", "program": "dft", "known_error": "In our tests on 74 crystals, 83 quadrupole couplings of various elements lay typically 10% from the measured ones, and within 25% four times in five, though small ones can be far off."}, "notes": ["The gradients are for atoms at rest. Vzz is the tensor's principal value of largest size. A coupling is the size of eQVzz/h, for the isotope's tabulated quadrupole moment Q (Stone, IAEA, INDC(NDS)-0833, 2021). A site's number counts its element's sites in the structure's order.", "Spin–orbit coupling is left out, which can move the gradients at and beside In. In our tests it moved some heavy elements' by next to nothing, and Bi's in Bi₂Se₃ by over half."], "caution": "Some of these results are doubtful; see the notes after them.", "values": {"sites": {"In": {"Vzz_1e21_V_per_m2": -3.24, "asymmetry": 0.35, "isotope": "115In", "quadrupole_coupling_size_MHz": 60.5, "highest_NQR_line_MHz": 9.99}, "Ga1": {"Vzz_1e21_V_per_m2": -4.64, "asymmetry": 0.44, "isotope": "69Ga", "quadrupole_coupling_size_MHz": 19.2, "highest_NQR_line_MHz": 9.89}, "Ga2": {"Vzz_1e21_V_per_m2": 6.42, "asymmetry": 0.59, "isotope": "69Ga", "quadrupole_coupling_size_MHz": 26.6, "highest_NQR_line_MHz": 14.0}, "Al": {"Vzz_1e21_V_per_m2": -1.73, "asymmetry": 0.6, "Vzz_axis": "at 20° to its shortest bond (to Ga)", "isotope": "27Al", "quadrupole_coupling_size_MHz": 6.13, "highest_NQR_line_MHz": 1.73}}}, "structure": {"cell": {"a": 6.754, "b": 4.815, "c": 7.444, "beta": 99.79}, "sites": [["In", "2a", 0, 0, 0], ["Ga", "4i", 0.3194, 0, 0.7734], ["Ga", "4i", 0.3429, 0, 0.3484], ["Al", "2c", 0, 0, 0.5]], "relaxed_in": "r²SCAN", "starting_structure": "a calculated one from the Alexandria database"}, "ground_state": {"method": "r²SCAN", "program": "dft", "energy_above_hull_meV_per_atom": 110, "magnetic_order": "none"}, "notes_on_the_results": {"notes": ["By Löwdin's projections, Al's p orbital along the axis of Vzz holds 0.66 electrons, and the two across it 0.57 each on average. These counts move charge from anions to cations, so they compare only between sites with like neighbours, and to about 0.03 electron. In our tests an imbalance of under 0.2 electron followed the gradient poorly.", "At In, Ga1 and Ga2, a coarser mesh of k-points may change the gradient by up to a quarter, or by 0.04 × 10²¹ V/m² where it is small."]}, "run_times": {"this_property": ["r²SCAN single point with electric field gradients, 2 runs (6 atoms): 14 s (1,575 k-points) and 26 s (3,600 k-points) on 16 vCPUs (AMD EPYC).", "r²SCAN single point (6 atoms, 845 k-points): 34 s on 4 vCPUs (AMD EPYC).", "Together these used 13 vCPU-minutes."]}}